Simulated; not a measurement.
{"formula": "C21H15BiO6", "space_group": "R3", "property": "band gap under pressure", "method": {"name": "r²SCAN+rVV10, from cells of slightly less and more volume with the shape and atoms relaxed, at 0 K", "program": "dft", "known_error": "In our tests of r²SCAN on nine mostly stiff crystals without moments, the gap's dE/d ln V was on average 1.0 eV from the measured one and its dE/dP 7 meV per GPa, though a soft crystal's error per GPa can be many times that."}, "notes": ["Its molecules, chains or layers are only weakly bound to one another, so the modulus, and any slope per GPa, is rough.", "The slopes leave out spin–orbit coupling, which can change them.", "The remaining notes are on the crystal's structure and ground state.", "In a crystal of molecules, the gap in r²SCAN+rVV10 was typically 35 to 45% narrower than by G₀W₀ in our tests."], "values": {"gap_slope_with_pressure_meV_per_GPa": -144, "gap_slope_with_log_volume_eV": 2.19, "least_direct_gap_slope_with_log_volume_eV": 2.22, "hydrostatic_bulk_modulus_GPa": 15.2}, "structure": {"cell": {"a": 19.315, "c": 3.913}, "sites": [["H", "9b", 0.0129, 0.3964, -0.0032], ["H", "9b", 0.0436, 0.7886, 0.7795], ["H", "9b", 0.1138, 0.5383, 0.1072], ["H", "9b", 0.099, 0.705, 1], ["H", "9b", 0.1332, 0.4588, 0.5508], ["C", "9b", 0.0332, 0.5617, 0.3946], ["C", "9b", 0.0537, 0.5133, 0.2072], ["C", "9b", 0.1036, 0.3365, 0.4781], ["C", "9b", 0.1357, 0.7583, 0.8505], ["C", "9b", 0.1505, 0.0845, 0.2567], ["C", "9b", 0.1501, 0.4139, 0.5983], ["C", "9b", 0.2152, 0.7805, 0.7844], ["Bi", "3a", 0, 0, 0.5549], ["O", "9b", 0.0947, 0.0156, 0.1479], ["O", "9b", 0.1348, 0.1198, 0.487]], "relaxed_in": "r²SCAN+rVV10", "starting_structure": "a measured one from the Crystallography Open Database"}, "ground_state": {"method": "r²SCAN+rVV10", "program": "dft", "energy_above_hull_meV_per_atom": 173, "band_gap_eV": 3.65, "band_gap_with_spin_orbit_eV": 3.56, "magnetic_order": "none"}, "notes_on_the_results": {"notes": ["With 2% less and more volume (steps of 0.02 in ln V), and the shape and atoms relaxed, the pressure changes by +0.33 and −0.28 GPa, which is a bulk modulus of 15.2 GPa. Each 1% of volume changes a by 0.21% and c by 0.58%.", "The r²SCAN+rVV10 gap changes by −45 meV when squeezed and by +42 meV when stretched, so dE/d ln V is 2.19 eV and dE/dP is −144.1 meV per GPa.", "The least direct gap changes by −46 meV when squeezed and by +43 meV when stretched, so its dE/d ln V is 2.22 eV and its dE/dP is −145.9 meV per GPa.", "The remaining notes are on the crystal's structure and ground state.", "Its volume ends 7% smaller than in the measured structure from which it began. The calculation leaves out thermal and zero-point expansion."]}, "run_times": {"this_property": ["r²SCAN+rVV10 relaxation in a fixed cell, 5 runs (43 atoms, 108 k-points): from 26 s (4 steps) to 81 s (7 steps) on 16 vCPUs, summing to 4.2 min.", "r²SCAN+rVV10 single point with band energies, 3 runs (43 atoms, 28 k-points, bands at 19 k-points): 12 to 14 s each on 16 vCPUs (Intel Xeon), summing to 39 s.", "Together these used 77 vCPU-minutes."]}}